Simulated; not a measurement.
{"formula": "LaYCr2O8", "space_group": "I-4m2", "property": "relaxed structure and formation energy", "method": {"name": "r²SCAN+U (U = 1 eV on Cr)", "program": "dft", "known_error": "On oxides and halides with a U in our tests, it missed measured formation enthalpies by 0.03 eV per atom and volumes by 1% on average. Its competing phases and elements may have used any of our builds. Put on one zero, their energies agreed within 0.13 meV per atom in nine of ten, but about one magnetic run in fifty ended in another state."}, "notes": ["A learned potential took the relaxation's first steps, and DFT finished it. No distortion of lower symmetry was looked for, except any that an order of spins or orbitals brings, so the crystal may be unstable against one.", "The hull is built from a list of measured and predicted phases of these elements, in the same method. Most of those were relaxed by a learned potential and then loosely by DFT, which in a few left the potential's cell as it was.", "The energies of the metals with a U, and of O₂, F₂ and Cl₂, each have a shift that is fitted to measured formation enthalpies.", "A label such as Cr1 counts that element's sites, in the structure's order.", "The formation energy is relative to double hcp La, hcp Y (ferromagnetic in r²SCAN, unlike the real metal; the moments lower that metal by about 40 meV per Y atom), Cr's fitted energy and O₂'s fitted energy.", "Our list of phases has no other structure of this formula, so none was compared.", "r²SCAN+U can choose the wrong magnetic order, or give one to a crystal that really has none."], "caution": "Some of these results are doubtful; see the notes after them.", "structure": {"cell": {"a": 7.286, "c": 6.361}, "sites": [["La", "2a", 0, 0, 0], ["Y", "2c", 0, 0.5, 0.25], ["Cr", "2b", 0, 0, 0.5], ["Cr", "2d", 0, 0.5, 0.75], ["O", "8i", 0.1857, 0, 0.6629], ["O", "8i", 0.3257, 0, 0.0745]], "relaxed_in": "r²SCAN+U (U = 1 eV on Cr)", "before_relaxation": {"source": "a calculated one from the Alexandria database", "space_group": "I-4m2", "cell": {"a": 7.383, "c": 6.419}, "sites": [["La", "2a", 0, 0, 0], ["Y", "2c", 0, 0.5, 0.25], ["Cr", "2b", 0, 0, 0.5], ["Cr", "2d", 0, 0.5, 0.75], ["O", "8i", 0.1855, 0, 0.6647], ["O", "8i", 0.3229, 0, 0.0754]]}}, "values": {"formation_energy_eV_per_atom": -2.768, "energy_above_hull_meV_per_atom": 24, "band_gap_eV": 0.39, "gap_is_direct": false, "least_direct_gap_eV": 0.43, "density_g_per_cm3": 4.52, "volume_Å3_per_atom": 14.07, "magnetic_order": "ferromagnetic", "kind_of_order_is_decided_in_this_method": true, "net_moment_μB_per_formula_unit": 2.0, "dimensions_of_bonding": 3, "is_polar": false, "nearest_neighbours_Å": {"Cr–O": 1.69, "Y–O": 2.36, "La–O": 2.42}, "neighbours": {"La": "8 O (4 at 2.42 and 4 at 2.54 Å)", "Y": "8 O (4 at 2.36 and 4 at 2.42 Å) [distorted YO₈ triangular dodecahedron]", "Cr1": "4 O at 1.70 Å [CrO₄ tetrahedron, angles 105 to 112°]", "Cr2": "4 O at 1.69 Å [CrO₄ tetrahedron, angles 97 to 116°]", "O1": "1 Cr at 1.70 Å, 1 Y at 2.36 Å and 1 La at 2.54 Å", "O2": "1 Cr at 1.69 Å, 1 La at 2.42 Å and 1 Y at 2.42 Å"}, "shortest_distances_of_other_pairs_Å": {"La–Cr": 3.18, "Y–Cr": 3.18, "La–Y": 3.97, "Cr–Cr": 3.97}, "lowest_mixture_of_other_formulas": [{"formula": "La2Cr3O12", "space_group": "Fddd", "share_of_atoms": 0.354, "formation_energy_eV_per_atom": -2.417, "structure_is_by_analogy": true}, {"formula": "YCrO4", "space_group": "I4_1/amd", "share_of_atoms": 0.25, "formation_energy_eV_per_atom": -2.792, "structure_is_from": "the Materials Project"}, {"formula": "YCrO3", "space_group": "Pnma", "share_of_atoms": 0.208, "formation_energy_eV_per_atom": -3.226, "structure_is_from": "the Materials Project"}, {"formula": "La2CrO6", "space_group": "C2/c", "share_of_atoms": 0.188, "formation_energy_eV_per_atom": -3.02, "structure_is_from": "the Materials Project"}], "energy_above_that_mixture_meV_per_atom": 24}, "notes_on_the_results": {"notes": ["Through its 8 O, La shares edges with 4 Y and 2 Cr, and corners with 4 Cr. Through its 8 O, Y shares edges with 4 La and 2 Cr, and corners with 4 Cr. Through its 4 O, Cr1 shares edges with 2 La, and corners with 4 Y. Through its 4 O, Cr2 shares edges with 2 Y, and corners with 4 La.", "Occupations of the d shells' natural orbitals, out of 1 for each spin, with U = 1 eV on Cr: Cr1, majority 0.97, 0.47, 0.43, 0.39 × 2 and minority 0.37, 0.36 × 2, 0.31, 0.26; Cr2, majority 0.94, 0.44 × 2, 0.39, 0.36 and minority 0.39 × 2, 0.34, 0.32, 0.27.", "The electrons with a U may settle in several states, and this is the lowest that a search found in this cell.", "The band gap is indirect, from a point near k = (0.02, 0, 0.51) to the zone-boundary point k = (1, 0, 0). Both edges of the gap belong to the majority spin. The least direct gap within one spin lies at the zone-boundary point k = (1, 0, 0). Here k is in the reciprocal axes of the conventional cell.", "In our tests on oxides of tetravalent or pentavalent Cr, so narrow a gap in r²SCAN with a U was typically a quarter of HSE06's. So it may be several times too narrow, though the only one that we could set against measurement was too wide."]}, "run_times": {"relaxation_and_ground_state": ["The learned potential PET-OMat, first guess at the structure, which DFT may not use (12 atoms): 7 s on 4 vCPUs (AMD EPYC).", "r²SCAN+U single point, 15 runs: from 10 s (12 atoms, 3×3×3 k-mesh, spin-polarised, light settings) to 39 s (12 atoms, 256 k-points, spin-polarised) on 4 vCPUs (AMD EPYC), summing to 5.1 min.", "r²SCAN+U single point, 10 runs (spin-polarised): from 18 s (24 atoms, 64 k-points, light settings) to 79 s (48 atoms, 64 k-points) on 16 vCPUs (AMD EPYC), summing to 5.8 min.", "r²SCAN+U search for the lowest filling of the orbitals, 2 runs (12 atoms, 3×3×3 k-mesh, spin-polarised, light settings): 14 s to 1.8 min each on 4 vCPUs (AMD EPYC).", "r²SCAN+U relaxation (12 atoms, 5×5×5 k-mesh, spin-polarised, 5 steps): 14 s on 16 vCPUs (AMD EPYC).", "r²SCAN+U single point with band energies, 3 runs (12 atoms, 256 k-points, spin-polarised): from 13 s (bands at 34 k-points) to 21 s (bands at 96 k-points) on 16 vCPUs (AMD EPYC), summing to 49 s.", "Together these used 2.3 vCPU-hours."]}}